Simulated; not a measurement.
{"formula": "CsMn(PO4)2", "space_group": "C2/m", "property": "orbital make-up of the electronic states", "method": {"name": "r²SCAN+U (U = 1.7 eV on Mn), with Löwdin's projections of the states", "program": "our DFT code", "known_error": "In our tests on eleven compounds of Cr to Ni, VASP's U, which acts on other orbitals than our DFT code's, gave the d states 1 to 9 points more of the valence edge, in one made the lowest empty state another band's, and moved the d states' centre up by up to 0.4 eV and the anion's p down by up to 0.6 in the five where those were compared, while another choice of orbitals often changes a share by 10 to 60% of itself."}, "notes": ["Our DFT code projects the states on free atoms' orbitals, made orthogonal by Löwdin's method, and our own script averages over energy, so counts and shares are approximate.", "A shell's centre is the mean energy of the middle 80% of its filled states, over all its element's atoms, and its marks are the means around their 10% and 90% points. Its count includes its share of the bonds, so a formally empty shell has one too.", "What a shell has below the lowest energy that is counted, as in the 2s bands of N, O and F, is left out, so its count can be short.", "Energies are from the valence-band top, and states are counted down to −12 eV, or −17 for Cs 5p. A shell may have gaps between its marks, so its centre is a mean and needn't be a level. Weight in a distant band can pull a mark far out, and the centre too.", "The U lowers the filled states of the shell that it acts on and raises the empty ones, so these figures depend on its size.", "The shares of the highest filled and the lowest empty state are means over any states that are degenerate with them. Those within 0.3 eV can differ, since a flatter band nearby can outweigh that state.", "The rest of the states lies in shells that aren't named, such as most elements' outer s, or in no orbital, as between the atoms. Most metals' empty p shells aren't projected on, so their neighbours' counts and shares take in part of that weight.", "The empty d shell of Cs isn't projected on, so the other atoms' shares take in part of that weight.", "These states are calculated without spin–orbit coupling, which would split Cs 5p.", "The remaining notes are on the crystal's structure and ground state.", "In our tests on oxides, the gap in r²SCAN with a U missed measured ones by 0.5 eV on average, and was about as often too wide as too narrow.", "r²SCAN+U can choose the wrong magnetic order, or give one to a crystal that really has none."], "caution": "The crystal's structure or ground state is in some doubt; see the notes after the results.", "values": {"filled_shells": {"Cs 5p": {"electrons_per_atom": 6.0, "centre_eV": -5.36, "lower_mark_eV": -5.7, "upper_mark_eV": -4.2}, "Mn 3d": {"electrons_per_atom": 4.7, "centre_eV": -4.17, "lower_mark_eV": -6.7, "upper_mark_eV": -1.3}, "P 3p": {"electrons_per_atom": 1.0, "centre_eV": -4.86, "lower_mark_eV": -6.6, "upper_mark_eV": -2.1}, "O 2p": {"electrons_per_atom": 4.9, "centre_eV": -2.78, "lower_mark_eV": -6.6, "upper_mark_eV": -0.5}}, "shares_within_0.3_eV_of_the_valence_band_top_percent": {"O 2p": 94, "Mn 3d": 3, "the rest": 2}, "shares_within_0.3_eV_of_the_conduction_band_bottom_percent": {"O 2p": 98, "Mn 3d": 1, "the rest": 1}, "shares_of_the_highest_filled_state_percent": {"O 2p": 98, "the rest": 1}, "shares_of_the_lowest_empty_state_percent": {"O 2p": 98, "the rest": 2}}, "structure": {"cell": {"a": 8.068, "b": 5.174, "c": 8.709, "beta": 95.31}, "sites": [["Cs", "2a", 0, 0, 0], ["Mn", "2c", 0, 0, 0.5], ["P", "4i", 0.3709, 0, 0.6695], ["O", "4i", 0.2298, 0, 0.5398], ["O", "4i", 0.3231, 0, 0.8324], ["O", "8j", 0.0165, 0.2594, 0.3486]], "relaxed_in": "r²SCAN+U (U = 1.7 eV on Mn)", "starting_structure": "a calculated one from the Alexandria database"}, "ground_state": {"method": "r²SCAN+U", "program": "our DFT code", "energy_above_hull_meV_per_atom": 65, "magnetic_order": "antiferromagnetic", "kind_of_order_is_decided_in_this_method": false}, "notes_on_the_results": {"notes": ["The highest energy at which Cs 5p holds most of the states is −5.19 eV, with no empty range between that and the next filled states.", "The remaining notes are on the crystal's structure and ground state.", "By learned potentials' estimate, a mixture with CsMnP₂O₇ (structure by analogy, space group P2_1/c), which is large and not calculated here, lies about 10 meV per atom below the lowest calculated mixture of competing phases. That is too little for an estimate to count, so the energy above the hull may be too low. The estimate rests on a structure that a learned potential relaxed, and DFT didn't.", "The magnetic order is undecided, since the lowest states are too close to rank with confidence.", "The electrons with a U may settle in several states, and this is the lowest that a search found in this cell."]}, "run_times": {"this_property": ["Our DFT code, r²SCAN+U single point with density of states (24 atoms, 245 k-points, 968-point k-mesh for the density of states, spin-polarised): 2.6 min on 16 vCPUs (Intel Xeon)."]}}